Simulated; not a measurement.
{"material": "amorphous Si₀.₈Ga₀.₂O₁.₉ on GaAs", "family": "amorphous insulators on silicon, germanium and other cubic channels", "design": {"channel": "GaAs", "host": "Si", "guest": "Ga", "share": 0.2, "nitrogen": 0}, "what": "one cell of amorphous Si₀.₈Ga₀.₂O₁.₉", "formula": "Ga8O76Si32", "method": "Quenched from the melt with the learned potential PET-MAD, which also gave the vibrations, and relaxed with its cell in r²SCAN (our DFT code). The gap with vibrations is from one snapshot, so its difference from the gap at rest is noisy. A gap is at Γ. It passes over one filled level for every 20 anions, and up to as many empty ones that are spread over fewer than ten atoms. The optical permittivity is from r²SCAN in VASP.", "check_against_measurements": {"summary": "This method failed its check, against internal photoemission from one group on 12 channels and photoemission from seven groups on silicon. Between channels, a change in the insulator's conduction edge over the channel's valence edge was 0.68 eV off (root mean square), where 0.5 was allowed and predicting no change gives 0.70. A change of insulator was 0.69 eV off for electrons, against 0.64, and 0.87 for holes, against 0.92. Without silica, both were about twice as far off as predicting no change. Against internal photoemission, the conduction edges of insulators other than silica lay 0.5 eV too low on silicon, on average, and 0.5 eV too high on germanium. Barriers for holes were 0.7 eV too high on average, and Al₂O₃'s and HfO₂'s on silicon 0.9 to 2.3 eV too high. Nine of the alloy channels weren't compared, SiGe among them. The channel's gap, which the barrier for electrons subtracts, is unchecked, as are the density, the permittivity and the bonds.", "properties": {}}, "caveats": ["By our own rule, a cell is partly crystallised if its cations' strongest Bragg peak is over half a perfect crystal's. Glassy ones have 0.15 to 0.4 of it, and some lie between.", "The hybrid's gaps of these glasses can miss those of real films by about 2 eV either way. Silica's is 9.9 eV against a measured 8.9 (Afanas'ev and Stesmans, 2000)."], "quench_ps": 13.8, "partly_crystallised": false, "density_g_cm3": 2.528, "optical_permittivity_zz": 2.214, "gap_ev": {"r2scan": 4.653, "hse06": 5.849, "dielectric_dependent_pbe0": 8.759, "dielectric_dependent_pbe0_with_vibrations": 8.582}, "cations": {"Ga": {"anions_around": 3.875, "median_bond_angstrom": 1.797}, "Si": {"anions_around": 4.0, "median_bond_angstrom": 1.624}}, "largest_force_left_ev_angstrom": 0.048, "structure_from_learned_potential": {"lattice_angstrom": [[12.006, 0.0, 0.0], [0.0, 12.006, 0.0], [0.0, 0.0, 12.006]], "sites_fractional": [["O", 0.7604, 0.9275, 0.7715], ["Ga", 0.5544, 0.7328, 0.8353], ["O", 0.7688, 0.8631, 0.9753], ["O", 0.3603, 0.5656, 0.4197], ["Si", 0.2146, 0.4241, 0.5961], ["O", 0.8619, 0.1211, 0.7401], ["Si", 0.8322, 0.9158, 0.3173], ["O", 0.0002, 0.3344, 0.0725], ["Si", 0.601, 0.3213, 0.7462], ["O", 0.5257, 0.6161, 0.5937], ["O", 0.3873, 0.0063, 0.804], ["Si", 0.4208, 0.3252, 0.9323], ["O", 0.2801, 0.6496, 0.0201], ["Si", 0.4117, 0.1195, 0.0914], ["O", 0.4902, 0.9229, 0.2918], ["O", 0.4429, 0.0073, 0.0252], ["Si", 0.0821, 0.8708, 0.6812], ["Si", 0.4781, 0.2234, 0.2993], ["O", 0.5707, 0.2188, 0.3974], ["Si", 0.0925, 0.7031, 0.3168], ["O", 0.1958, 0.9403, 0.6992], ["O", 0.5715, 0.8924, 0.8834], ["O", 0.1662, 0.6799, 0.4259], ["O", 0.1628, 0.3805, 0.4791], ["O", 0.6132, 0.8761, 0.1167], ["Si", 0.6542, 0.6271, 0.2128], ["O", 0.0352, 0.8631, 0.5523], ["O", 0.16, 0.2268, 0.3133], ["Si", 0.8993, 0.8551, 0.5365], ["O", 0.5878, 0.7305, 0.2757], ["O", 0.5915, 0.2606, 0.6226], ["Si", 0.8793, 0.5475, 0.3035], ["O", 0.7389, 0.5345, 0.6008], ["O", 0.8342, 0.7658, 0.6128], ["O", 0.4729, 0.4059, 0.0299], ["O", 0.4979, 0.6638, 0.9572], ["O", 0.8811, 0.4761, 0.4183], ["Si", 0.5237, 0.8286, 0.2038], ["Si", 0.0624, 0.9705, 0.2657], ["O", 0.1357, 0.3619, 0.6986], ["O", 0.6622, 0.6549, 0.7683], ["Si", 0.4725, 0.7493, 0.5977], ["Si", 0.028, 0.434, 0.1528], ["O", 0.5664, 0.4211, 0.4723], ["Ga", 0.1725, 0.0035, 0.0491], ["Ga", 0.4423, 0.4881, 0.5201], ["Si", 0.0953, 0.3258, 0.3764], ["O", 0.8885, 0.192, 0.9658], ["O", 0.9082, 0.4893, 0.1855], ["O", 0.4661, 0.7819, 0.7247], ["O", 0.576, 0.4534, 0.7222], ["Ga", 0.21, 0.271, 0.8218], ["O", 0.3891, 0.2124, 0.0005], ["O", 0.0139, 0.5396, 0.7457], ["Si", 0.7022, 0.9473, 0.89], ["Ga", 0.5903, 0.9004, 0.4038], ["O", 0.7154, 0.6855, 0.1056], ["O", 0.1216, 0.5084, 0.0876], ["O", 0.868, 0.8227, 0.4088], ["O", 0.7185, 0.3021, 0.8033], ["Ga", 0.7847, 0.1788, 0.8584], ["Si", 0.2317, 0.5753, 0.1212], ["O", 0.0821, 0.4152, 0.2761], ["Si", 0.6313, 0.565, 0.6749], ["Si", 0.252, 0.0296, 0.7859], ["O", 0.3385, 0.7776, 0.3439], ["O", 0.3455, 0.4027, 0.6017], ["O", 0.5048, 0.2871, 0.8348], ["O", 0.0864, 0.8349, 0.2844], ["O", 0.1792, 0.0179, 0.3233], ["O", 0.4201, 0.7687, 0.1365], ["O", 0.9408, 0.9987, 0.3179], ["O", 0.6882, 0.0747, 0.9201], ["Si", 0.4594, 0.4481, 0.1576], ["Si", 0.8646, 0.993, 0.7117], ["O", 0.5635, 0.5322, 0.1839], ["O", 0.9975, 0.6194, 0.5511], ["O", 0.7518, 0.59, 0.2972], ["O", 0.2441, 0.1533, 0.7367], ["O", 0.056, 0.0177, 0.1408], ["Si", 0.4413, 0.9417, 0.9065], ["O", 0.2856, 0.106, 0.1545], ["Si", 0.9917, 0.2724, 0.9518], ["Ga", 0.2723, 0.8141, 0.2194], ["O", 0.9653, 0.3545, 0.8426], ["Si", 0.2478, 0.1299, 0.2881], ["O", 0.183, 0.6667, 0.2143], ["Si", 0.0023, 0.406, 0.7267], ["O", 0.1946, 0.0134, 0.9059], ["O", 0.9742, 0.6447, 0.3123], ["O", 0.1043, 0.7401, 0.7142], ["O", 0.235, 0.8771, 0.0972], ["Si", 0.0802, 0.6212, 0.657], ["O", 0.3627, 0.1672, 0.3486], ["O", 0.9751, 0.2848, 0.4243], ["Si", 0.3903, 0.7253, 0.0063], ["O", 0.8209, 0.8592, 0.1943], ["O", 0.7585, 0.3045, 0.4843], ["O", 0.1138, 0.2255, 0.9274], ["O", 0.4598, 0.3491, 0.2508], ["Si", 0.7353, 0.8205, 0.0973], ["O", 0.3075, 0.3714, 0.8785], ["O", 0.5537, 0.8289, 0.5255], ["Ga", 0.8542, 0.6225, 0.5865], ["O", 0.3694, 0.83, 0.9263], ["O", 0.1929, 0.5552, 0.6211], ["Si", 0.622, 0.3016, 0.4965], ["O", 0.9806, 0.929, 0.7498], ["O", 0.5018, 0.1495, 0.1868], ["O", 0.8514, 0.9747, 0.5769], ["Si", 0.3029, 0.6855, 0.4352], ["O", 0.347, 0.7385, 0.5513], ["O", 0.9274, 0.3808, 0.6165], ["Si", 0.881, 0.3586, 0.4895], ["O", 0.3364, 0.5068, 0.1704], ["O", 0.7148, 0.9671, 0.3578]]}, "structure_after_r2scan": {"lattice_angstrom": [[11.825, -0.181, -0.087], [-0.181, 12.48, -0.091], [-0.087, -0.091, 11.9]], "sites_fractional": [["O", 0.763, 0.921, 0.776], ["Ga", 0.5589, 0.7342, 0.8443], ["O", 0.7716, 0.8699, 0.9824], ["O", 0.3622, 0.5729, 0.4148], ["Si", 0.2163, 0.4234, 0.5915], ["O", 0.8782, 0.1037, 0.7535], ["Si", 0.8351, 0.911, 0.3266], ["O", 0.0136, 0.3392, 0.065], ["Si", 0.6006, 0.321, 0.7414], ["O", 0.5244, 0.611, 0.6064], ["O", 0.3927, 0.0044, 0.8059], ["Si", 0.4166, 0.3213, 0.9255], ["O", 0.2723, 0.659, 0.0157], ["Si", 0.4065, 0.1247, 0.0853], ["O", 0.4959, 0.915, 0.3014], ["O", 0.4441, 0.0147, 0.0264], ["Si", 0.0887, 0.8579, 0.688], ["Si", 0.4701, 0.2392, 0.2907], ["O", 0.5656, 0.2374, 0.3878], ["Si", 0.0928, 0.7055, 0.3158], ["O", 0.2026, 0.9305, 0.7054], ["O", 0.5726, 0.8925, 0.89], ["O", 0.1643, 0.6777, 0.4265], ["O", 0.1663, 0.3764, 0.4723], ["O", 0.6114, 0.8718, 0.1214], ["Si", 0.652, 0.6296, 0.2065], ["O", 0.0403, 0.8511, 0.5582], ["O", 0.1448, 0.2234, 0.3046], ["Si", 0.9024, 0.8468, 0.5423], ["O", 0.5879, 0.726, 0.2754], ["O", 0.5788, 0.2743, 0.6124], ["Si", 0.878, 0.5478, 0.2985], ["O", 0.7384, 0.536, 0.6106], ["O", 0.8325, 0.7604, 0.6151], ["O", 0.4645, 0.4063, 0.0223], ["O", 0.4943, 0.6741, 0.9651], ["O", 0.8791, 0.4842, 0.4166], ["Si", 0.5246, 0.824, 0.2114], ["Si", 0.0643, 0.9647, 0.2687], ["O", 0.1372, 0.3596, 0.6919], ["O", 0.6633, 0.6515, 0.7829], ["Si", 0.4753, 0.7397, 0.6062], ["Si", 0.0296, 0.4366, 0.149], ["O", 0.5665, 0.4328, 0.466], ["Ga", 0.1722, 0.9981, 0.0525], ["Ga", 0.4422, 0.4956, 0.5143], ["Si", 0.0935, 0.3269, 0.3671], ["O", 0.8775, 0.2082, 0.9677], ["O", 0.9069, 0.4808, 0.1858], ["O", 0.4694, 0.7773, 0.7327], ["O", 0.5848, 0.451, 0.7344], ["Ga", 0.2044, 0.2591, 0.8099], ["O", 0.3846, 0.2116, 0.9924], ["O", 0.0244, 0.5351, 0.7494], ["Si", 0.7051, 0.9468, 0.894], ["Ga", 0.5935, 0.8931, 0.4169], ["O", 0.7143, 0.6914, 0.1022], ["O", 0.1122, 0.5223, 0.0858], ["O", 0.8709, 0.8172, 0.412], ["O", 0.7206, 0.285, 0.7852], ["Ga", 0.7842, 0.172, 0.8519], ["Si", 0.2277, 0.5856, 0.1174], ["O", 0.0919, 0.4156, 0.2692], ["Si", 0.6321, 0.5628, 0.6881], ["Si", 0.2557, 0.0256, 0.7883], ["O", 0.3386, 0.7808, 0.3542], ["O", 0.3494, 0.409, 0.5974], ["O", 0.5064, 0.2861, 0.8325], ["O", 0.0922, 0.8349, 0.2907], ["O", 0.1807, 0.0234, 0.3225], ["O", 0.4144, 0.7705, 0.1431], ["O", 0.9463, 0.9917, 0.3285], ["O", 0.69, 0.0702, 0.9176], ["Si", 0.4523, 0.4539, 0.1487], ["Si", 0.8742, 0.9804, 0.7207], ["O", 0.5601, 0.536, 0.1738], ["O", 0.9974, 0.618, 0.5558], ["O", 0.7508, 0.5893, 0.2884], ["O", 0.244, 0.1415, 0.7334], ["O", 0.0507, 0.0019, 0.1408], ["Si", 0.4436, 0.943, 0.9109], ["O", 0.2779, 0.1099, 0.1479], ["Si", 0.9892, 0.2765, 0.9456], ["Ga", 0.2731, 0.8186, 0.2281], ["O", 0.965, 0.3556, 0.8369], ["Si", 0.2393, 0.1362, 0.2824], ["O", 0.1852, 0.6741, 0.2137], ["Si", 0.0065, 0.4075, 0.7237], ["O", 0.199, 0.0161, 0.9101], ["O", 0.9732, 0.6453, 0.3037], ["O", 0.1134, 0.7322, 0.7179], ["O", 0.2424, 0.8855, 0.1071], ["Si", 0.0859, 0.6161, 0.6596], ["O", 0.3541, 0.1836, 0.3416], ["O", 0.9674, 0.2972, 0.412], ["Si", 0.3853, 0.7338, 0.0089], ["O", 0.8217, 0.8582, 0.2014], ["O", 0.7541, 0.3169, 0.4807], ["O", 0.1037, 0.2192, 0.9137], ["O", 0.4492, 0.3586, 0.2415], ["Si", 0.7351, 0.822, 0.1011], ["O", 0.303, 0.3603, 0.8664], ["O", 0.5593, 0.813, 0.5315], ["Ga", 0.8528, 0.6231, 0.5873], ["O", 0.3674, 0.8361, 0.9316], ["O", 0.1935, 0.5496, 0.6155], ["Si", 0.6162, 0.3168, 0.4895], ["O", 0.9867, 0.9124, 0.7582], ["O", 0.4962, 0.1627, 0.1823], ["O", 0.8603, 0.9628, 0.5844], ["Si", 0.3031, 0.6854, 0.4376], ["O", 0.3468, 0.7288, 0.56], ["O", 0.9294, 0.3878, 0.6107], ["Si", 0.8795, 0.369, 0.4828], ["O", 0.3321, 0.5155, 0.1598], ["O", 0.7199, 0.9595, 0.3723]]}, "run_times": ["r²SCAN and HSE06 on the channel's crystal in our DFT code (8 atoms): 46 s on 16 vCPUs (Intel Xeon).", "melt, quench and vibrations of the glass with PET-MAD, 6 runs (116 atoms): 928 to 2,333 s each on 4 vCPUs (AMD EPYC, Intel Xeon).", "r²SCAN relaxation of the glass in our DFT code, 6 runs (116 atoms): 116 to 770 s each on 16 vCPUs (AMD EPYC, Intel Xeon).", "levels of the glass in our DFT code, once with HSE06 and twice with dielectric-dependent PBE0, 6 runs (116 atoms): 387 to 1,150 s each on 16 vCPUs (AMD EPYC, Intel Xeon).", "melt and quench of the insulator on the channel with PET-MAD, 10 runs (245 atoms): 546 to 1,340 s each on 16 vCPUs (AMD EPYC, Intel Xeon).", "r²SCAN relaxation of the stack in our DFT code, 10 runs (245 atoms): 225 to 753 s each on 16 vCPUs (AMD EPYC, Intel Xeon)."]}